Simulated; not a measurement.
{"formula": "La2Rh4Ga3Sn", "space_group": "P-4m2", "property": "electric field gradients and quadrupole couplings", "method": {"name": "r²SCAN", "program": "dft", "known_error": "In our tests on 74 crystals, 83 quadrupole couplings of various elements lay typically 10% from the measured ones, and within 25% four times in five, though small ones can be far off."}, "notes": ["The gradients are for atoms at rest. Vzz is the tensor's principal value of largest size. A coupling is the size of eQVzz/h, for the isotope's tabulated quadrupole moment Q (Stone, IAEA, INDC(NDS)-0833, 2021). A site's number counts its element's sites in the structure's order.", "Spin–orbit coupling is left out, which can move the gradients at and beside Sn. In our tests it moved some heavy elements' by next to nothing, and Bi's in Bi₂Se₃ by over half."], "caution": "Some of these results are doubtful; see the notes after them.", "structure": {"cell": {"a": 4.391, "c": 10.142}, "sites": [["La", "2g", 0, 0.5, 0.2346], ["Rh", "1a", 0, 0, 0], ["Rh", "1b", 0.5, 0.5, 0], ["Rh", "2g", 0, 0.5, 0.6375], ["Ga", "1c", 0.5, 0.5, 0.5], ["Ga", "2g", 0, 0.5, 0.882], ["Sn", "1d", 0, 0, 0.5]], "relaxed_in": "r²SCAN", "starting_structure": "a calculated one from the Alexandria database"}, "values": {"sites": {"La": {"Vzz_1e21_V_per_m2": 1.72, "asymmetry": 0.34, "isotope": "139La", "quadrupole_coupling_size_MHz": 8.56, "highest_NQR_line_MHz": 1.81}, "Rh1": {"Vzz_1e21_V_per_m2": 9.03, "asymmetry": 0.0}, "Rh2": {"Vzz_1e21_V_per_m2": 8.99, "asymmetry": 0.0}, "Rh3": {"Vzz_1e21_V_per_m2": -3.88, "asymmetry": 0.94}, "Ga1": {"Vzz_1e21_V_per_m2": -1.84, "asymmetry": 0.0, "Vzz_axis": "along c", "isotope": "69Ga", "quadrupole_coupling_size_MHz": 7.61, "highest_NQR_line_MHz": 3.8}, "Ga2": {"Vzz_1e21_V_per_m2": -4.97, "asymmetry": 0.01, "Vzz_axis": "along c (towards a neighbouring Rh)", "isotope": "69Ga", "quadrupole_coupling_size_MHz": 20.6, "highest_NQR_line_MHz": 10.3}, "Sn": {"Vzz_1e21_V_per_m2": -7.0, "asymmetry": 0.0}}}, "ground_state": {"method": "r²SCAN", "program": "dft", "energy_above_hull_meV_per_atom": 22, "magnetic_order": "none"}, "notes_on_the_results": {"notes": ["At Ga1, a coarser mesh of k-points changes the gradient by 8%.", "By Löwdin's projections, Ga1's p orbital along the axis of Vzz holds 0.75 electrons, and the two across it 0.69 each on average; Ga2's p orbital along the axis of Vzz holds 0.83 electrons, and the two across it 0.72 each on average. These counts move charge from anions to cations, so they compare only between sites with like neighbours, and to about 0.03 electron. In our tests an imbalance of under 0.2 electron followed the gradient poorly.", "At La, Rh1, Rh2, Rh3 and Sn, a coarser mesh of k-points may change the gradient by up to a quarter, or by 0.04 × 10²¹ V/m² where it is small.", "Where the asymmetry is near 1, Vzz's sign and axis say little."]}, "run_times": {"this_property": ["r²SCAN single point with electric field gradients (10 atoms, 2,028 k-points): 37 s on 16 vCPUs (AMD EPYC).", "r²SCAN single point with electric field gradients (10 atoms, 968 k-points): 56 s on 4 vCPUs (AMD EPYC).", "r²SCAN single point (10 atoms, 432 k-points): 44 s on 4 vCPUs (AMD EPYC).", "Together these used 17 vCPU-minutes."]}}